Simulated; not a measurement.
{"step": "Ti(N(CH3)2)2Cl2* + Al* → Ti(N(CH3)2)2Cl* + AlCl*", "face": "γ-TiAl(110)", "about": "Part of a network of reactions for the thermal atomic layer deposition of TiAl on itself. The slab was cut from the crystal at rev-vdW-DF2's lattice (a = 2.808, c = 4.064 Å), and is 8.4 Å thick, with its lowest 57% of atoms held and Al outermost. Its indices are those of the usual four-atom cell, whose a is √2 times that one. In rev-vdW-DF2 it had the lowest surface energy, by only 1 to 3%, of 8 endings of 5 low-index faces that aren't polar, each in its smallest cell, at chemical potentials midway between those of the film's equilibria with its two neighbouring solids. In rev-vdW-DF2's tests of this slab with Cl, CO and an adatom, a finer k-mesh than the energies' moved an energy of adsorption by up to 0.02 eV (1.3%), a wider cell (where the site was the same) by 0.02 eV (1.4%), and more held layers by 0.09 eV (6.0%), where the percentages are of those energies' mean size. The film is taken to be this form of the crystal, though it may grow in another, or be amorphous. The clean slab has no moment in rev-vdW-DF2, but r²SCAN+rVV10 has a magnetic state that is 5 meV an atom lower, which isn't used.", "method": "Plane-wave PAW DFT in our DFT code. rev-vdW-DF2 made the structures and vibrations, from starts that learned potentials proposed, and r²SCAN+rVV10, optB88-vdW and RPBE are single points on those structures. optB88-vdW is close kin to rev-vdW-DF2, so their agreement shows little, and RPBE has no dispersion, so it binds large fragments too weakly. A star marks what is adsorbed. Each fragment is alone in its cell on a clean face, where a film that grows is crowded and rough. Energies are electronic, with no zero-point energy unless they say so. The slab is Al64Ti48, with its lowest 64 atoms held, in a cell of 1.83 nm² by 25 Å, with a dipole correction. Its k-mesh is 2×2 shifted for structures and 2×2 shifted for energies, which are extrapolated from a Gaussian smearing of 0.2 eV. Each energy had a search for lower electronic states. rev-vdW-DF2's also tested for a magnet, and the other methods have spin only where it found one. Wavenumbers are with the slab held still, so by the reduced mass the stretch of a bond to one of its atoms is too low, by up to about half where that atom is much the lighter. Reactants and products are each at their lowest found, and apart, from runs that aren't among those timed here. For a metal complex that any cycle doses, a whole silane, H2, O2, O3 and N2O, that is only among the forms in which it lands from the gas. Atoms count as bonded within 1.22 times the sum of their covalent radii plus 0.1 Å, and hollows of different stacking aren't told apart.", "search": "The learned potential PET-MAD began 18 scans and 40 guesses with the bonds half made, and refined the lowest, which it also tried at 24 other places. Another learned potential climbed from 32 copies of the lowest tops. DFT tried 2 of the lowest paths, and a lower one may exist. Moves between sites and conformers are taken to be faster than the step. One calculator jumped between all these structures, which is the likely cause of any warning on its trajectory's energy.", "known_errors": ["Against 15 barriers of small molecules on Ru, Rh, Ir and NiAl, derived from measurements (three are those of functionals that match molecular beams, one of them RPBE), the mean absolute error was 0.41 eV (46% of the mean size) in rev-vdW-DF2, 0.50 (55%) in r²SCAN+rVV10, 0.35 (39%) in optB88-vdW and 0.16 (18%) in RPBE. On average rev-vdW-DF2 put the 7 from the gas 0.56 eV (77%) too low, the 5 splittings on the surface 0.29 eV (31%) too low and the 3 recombinations 0.28 eV (22%) too high. In rev-vdW-DF2, 29 differences between them of over 0.2 eV (0.87 on average) were 58% off, and 86% had the right sign. So rev-vdW-DF2 missed our pass mark (0.2 eV and 25%, with differences under 50% off and 85% right in sign). RPBE met it. Trends between faces are barely tested. No measured case had a halogen, a precursor or a large ligand, or was on Mo or a silicide.", "In all 26 whole reactions that were checked against tabulated enthalpies (of metal halides, carbonyls and RuO₄), all four methods put the way from the gaseous precursor to the film too far uphill, by a mean 1.6 to 1.9 eV a molecule (47% to 57% of the mean size). Their spread doesn't show this error, and how it's shared among the steps is unknown.", "A random 162 steps were searched again on PET-MAD alone, about three times as hard and from another seed. In rev-vdW-DF2 its top was over 0.1 eV lower (about 14% of a typical barrier) in 24, and that much higher in 11. Only 10 of the lower ones were converged saddles that lead to the products, and those were at most 0.5 eV lower.", "As a test of the program alone, VASP made r²SCAN+rVV10 single points on the same structures for 1099 steps of smaller fragments without spin. Its barriers differed from our DFT code's by a mean 0.004 eV (0.6% of their mean size), and by at most 0.03."], "outcome": "The top is a saddle that was converged on DFT's forces, with a negative curvature along its mode. DFT relaxations from its two sides gave the structures before and after it. Those could stop at 0.05 eV/Å, so either may be a shelf and no true minimum.", "top_above_the_reactants_eV": {"rev-vdW-DF2": 0.42, "r²SCAN+rVV10": 0.45, "optB88-vdW": 0.44, "RPBE": 0.43, "range": "0.03 eV, 7% of their mean size (0.03 eV without RPBE)"}, "reaction_energy_eV": {"rev-vdW-DF2": -0.58, "r²SCAN+rVV10": -0.71, "optB88-vdW": -0.58, "RPBE": -0.95, "range": "0.37 eV, 52% of their mean size (0.13 eV without RPBE)", "signs": "agree"}, "rates": {"about": "By transition-state theory, at kT/h over the highest in free energy of the top and the two sides, with no tunnelling, diffusion or count of equivalent paths. Where two fragments meet, a constant is per site, and is to be multiplied by both coverages. The adsorbate's atoms vibrate harmonically on a rigid slab, with imaginary modes and those under 50 cm⁻¹ raised to that, which understates the entropy of what is loosely bound.", "°C": [200, 300, 400], "forward": {"rev-vdW-DF2_zero_point_change_to_the_top_eV": -0.02, "rev-vdW-DF2_prefactor_over_the_top_at_300_°C_per_s": "5.1e+12", "log10_rate_constant_per_s": {"rev-vdW-DF2": [8.4, 9.2, 9.7], "r²SCAN+rVV10": [8.1, 8.9, 9.5], "optB88-vdW": [8.2, 9.0, 9.6], "RPBE": [8.2, 9.0, 9.6], "range": [0.3, 0.3, 0.2], "range_without_RPBE": [0.3, 0.3, 0.2]}}, "backward": {"rev-vdW-DF2_zero_point_change_to_the_top_eV": 0.02, "rev-vdW-DF2_prefactor_over_the_top_at_300_°C_per_s": "1.0e+11", "log10_rate_constant_per_s": {"rev-vdW-DF2": [0.1, 2.0, 3.3], "r²SCAN+rVV10": [-1.6, 0.6, 2.1], "optB88-vdW": [0.0, 1.9, 3.2], "RPBE": [-4.0, -1.4, 0.4], "range": [4.1, 3.4, 2.9], "range_without_RPBE": [1.7, 1.4, 1.2]}}}, "in_rev-vdW-DF2": {"apart": {"Ti(N(CH3)2)2Cl2*": "Ti to 4 Al and 1 Ti; N to 1 Al (×2); Cl to 1 Al (×2)", "Al*": "Al to 4 Al and 1 Ti", "AlCl*": "Al to 4 Al and 1 Ti", "Ti(N(CH3)2)2Cl*": "Ti to 4 Al and 1 Ti; N to 1 Al (×2)"}, "along_the_path": {"before": {"eV_against_the_top_on_the_structures_mesh": -0.4, "parting_Ti1–Cl21_Å": 2.38, "forming_Cl21–Al22_Å": 3.6, "bonded": "Ti to 4 Al and 1 Ti; N to 1 Al (×2); Cl to 1 Al (×2); Al to 2 Al and 2 Ti"}, "top": {"eV_against_the_top_on_the_structures_mesh": 0.0, "parting_Ti1–Cl21_Å": 3.01, "forming_Cl21–Al22_Å": 2.48, "bonded": "Ti to 4 Al and 1 Ti; N to 1 Al (×2); Cl to 1 Al (×2); Al to 4 Al and 1 Ti"}, "after": {"eV_against_the_top_on_the_structures_mesh": -1.0, "parting_Ti1–Cl21_Å": 5.57, "forming_Cl21–Al22_Å": 2.14, "bonded": "Ti to 4 Al and 1 Ti; N to 1 Al (×2); Cl to 1 Al; Al to 4 Al and 1 Ti"}}, "at_the_top": {"bonds_to_the_slab_Å": {"Ti1–Ti(s)": [2.79], "Ti1–Al(s)": [2.85, 2.87, 2.92, 2.94], "N6–Al(s)": [1.98], "N15–Al(s)": [1.99], "Cl20–Al(s)": [2.42], "Cl21–Al(s)": [2.66], "Al22–Ti(s)": [2.57], "Al22–Al(s)": [2.71, 2.72, 2.88, 2.94]}, "own_bonds_Å": {"Ti1–N6": 2.25, "C2–N6": 1.48, "N6–C7": 1.48, "Ti1–N15": 2.21, "C11–N15": 1.48, "N15–C16": 1.48, "Ti1–Cl20": 2.4, "Cl21–Al22": 2.48}, "bader_charge_e": -1.76, "bader_charges_e": {"Ti1": 1.24, "C2": 0.29, "N6": -1.35, "C7": 0.3, "C11": 0.29, "N15": -1.35, "C16": 0.3, "Cl20": -0.75, "Cl21": -0.83, "Al22": 0.12}, "work_function_eV": {"clean": 4.27, "with_it": 3.96}, "d_band_centre_of_the_bonded_atoms_when_clean_eV": 1.13, "largest_move_of_a_slab_atom_Å": 0.22, "wavenumbers_cm-1": "119i 56 73 82 97 116 125 138 147 176 184 187 193 211 217 221 241 247 254 266 271 293 297 311 317 336 402 414 507 533 882 887 1007 1014 1065 1068 1088 1089 1120 1122 1190 1196 1381 1383 1410 1412 1417 1420 1436 1436 1439 1444 1450 1451 2846 2860 2898 2899 2921 2926 2947 2948 3026 3031 3033 3039", "structure_Å": "Ti1 0.00 0.00 1.60; C2 2.94 -0.58 2.69; H3 2.82 -1.50 2.11; H4 2.66 -0.79 3.73; H5 4.01 -0.29 2.68; N6 2.12 0.53 2.13; C7 2.52 1.74 2.88; H8 2.20 2.65 2.37; H9 3.63 1.77 2.96; H10 2.11 1.74 3.91; C11 -2.82 0.80 2.65; H12 -2.50 1.05 3.68; H13 -3.92 0.61 2.68; H14 -2.65 1.67 2.01; N15 -2.11 -0.39 2.15; C16 -2.53 -1.53 3.00; H17 -3.64 -1.54 3.07; H18 -2.12 -1.44 4.02; H19 -2.21 -2.48 2.57; Cl20 0.37 -2.21 2.47; Cl21 -0.34 2.84 2.53; Al22 0.25 4.81 1.15; Ti(s) -0.05 -0.07 -1.19; Al(s) 2.33 0.82 0.18; Al(s) -2.39 -0.80 0.22; Al(s) -0.02 2.40 -0.07; Al(s) -0.06 -2.53 0.11; Ti(s) 0.02 4.83 -1.41; Al(s) 2.49 5.89 0.07; Al(s) 0.22 7.46 0.00; Al(s) -2.31 4.05 -0.07"}}, "notes": ["Whatever has over nine atoms other than H is in a wider cell than the rest. Each energy is taken against its own cell's clean slab."], "run_times": ["a search for a fragment's poses with the learned potential PET-MAD (133 atoms): 1,785 s on 16 vCPUs (AMD EPYC).", "a search for a step's saddles with the learned potential PET-MAD (134 atoms): 1,724 s on 16 vCPUs (Intel Xeon).", "rev-vdW-DF2 search for a saddle and its ends in our DFT code, with the learned potential PET-MAD choosing the steps (134 atoms): 3,125 s on 16 vCPUs (Intel Xeon).", "rev-vdW-DF2 relaxation of a slab in our DFT code (112 atoms): 58 s on 16 vCPUs (AMD EPYC).", "rev-vdW-DF2 single point on a slab in our DFT code, with a search for lower electronic states, 3 runs (112 to 134 atoms): 33 to 1,088 s each on 16 vCPUs (AMD EPYC, Intel Xeon).", "r²SCAN+rVV10 single point on a slab in our DFT code, with a search for lower electronic states, 2 runs (112 to 134 atoms): 116 to 119 s each on 16 vCPUs (AMD EPYC).", "optB88-vdW single point on a slab in our DFT code, with a search for lower electronic states, 2 runs (112 to 134 atoms): 51 to 92 s each on 16 vCPUs (AMD EPYC, Intel Xeon).", "RPBE single point on a slab in our DFT code, with a search for lower electronic states, 2 runs (112 to 134 atoms): 26 to 34 s each on 16 vCPUs (AMD EPYC).", "searches for saddles and their ends with a learned potential, and not DFT (134 atoms): 13 s on one shared H100.", "rev-vdW-DF2 force constants of an adsorbate by finite differences in our DFT code, 4 runs (134 atoms): 701 to 2,080 s each on 16 vCPUs (AMD EPYC, Intel Xeon)."]}